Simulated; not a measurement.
{"formula": "SnGeO4", "space_group": "Cmmm", "property": "point defect", "of": {"defect": "interstitial Ge"}, "method": {"name": "DD-RSH-CAM supercell at one k-point, with the atoms held where r²SCAN left them after a search in PBEsol, and corrected for its size", "program": "VASP 6.6.1, with our DFT code for the band gap and the permittivities, and pydefect 0.10.1 for the correction", "known_error": "This sort of defect wasn't checked systematically, but donors' levels deeper than 0.1 eV were 0.4 eV from measured ones on average, and anion vacancies' 0.2 eV."}, "notes": ["Charges from +4 to 0 were calculated, in a supercell of 78 atoms whose images lie 9.7 Å apart. There, at one mean-value k-point, away from Γ, VASP relaxed 19 defect structures with PBEsol, and then, with r²SCAN, the best at each charge that the defect held. A relaxation stops, often at its first step in the second functional, once it is predicted to gain under 4 meV more in the first or 8 meV in the second, and that gain is counted. One that runs out of steps may have up to 50 meV left. The size correction (after Kumagai and Oba) uses a static permittivity of 11.7 to 13.8 by axis.", "Only its likeliest places were calculated, so a lower one may have been missed. Only the nearest neighbours are listed, so longer bonds may be left out.", "The remaining notes are on the crystal's structure and ground state.", "The gap of an oxide of Zn, Cd, In or tetravalent Sn in r²SCAN is often half the real one."], "caution": "Some of these results are doubtful; see the notes after them.", "structure": {"cell": {"a": 6.428, "b": 6.545, "c": 3.043}, "sites": [["Sn", "2a", 0, 0, 0], ["Ge", "2c", 0.5, 0, 0.5], ["O", "4h", 0.2084, 0, 0.5], ["O", "4i", 0, 0.3166, 0]], "relaxed_in": "r²SCAN", "starting_structure": "a calculated one from the Open Quantum Materials Database"}, "values": {"host_band_gap_eV": 4.27, "stable_charges": [4, 2, 1, 0], "further_charges_may_be_stable": true, "transition_levels": [{"charges": "+4/+2", "above_valence_band_eV": 3.05, "below_conduction_band_eV": 1.21}, {"charges": "+2/+1", "above_valence_band_eV": 4.19, "below_conduction_band_eV": 0.08, "kind": "shallow donor"}, {"charges": "+1/0", "above_valence_band_eV": 4.25, "below_conduction_band_eV": 0.02, "kind": "shallow donor"}]}, "ground_state": {"method": "r²SCAN", "program": "our DFT code", "energy_above_hull_meV_per_atom": 51, "magnetic_order": "none"}, "notes_on_the_results": {"notes": ["VASP then ran DD-RSH-CAM on five of the defect's structures and on the perfect cell, with the atoms held. Those are the states that were stable in r²SCAN or might become so, and the hybrid hasn't tested any other charge. The valence-band top is the perfect cell's highest level, moved by r²SCAN's step from its k-point to the true top, and the gap of 4.3 eV is DD-RSH-CAM's by our DFT code. These values leave out spin–orbit coupling, which hardly changes the ground state's gap. DD-RSH-CAM's share of exact exchange falls from 100% at short range to 24% at long range, which is the inverse of the crystal's electronic permittivity, and is half way between at 0.3 Å.", "As the Fermi level rises through the gap, the defect's charge goes from +4 to +2, then +1, then 0. (+4/+2) lies 3.05 eV above the valence-band top and 1.21 eV below the conduction-band bottom. It takes more than one electron at once (negative U), and there the charge +3 lies 0.87 eV higher. (+2/+1) is shallow: no deeper state of its electron was found, and a hydrogen-like model with a calculated band mass of 0.23 free-electron masses binds it by roughly 0.08 eV. (+1/0) is shallow: no deeper state of its electron was found, and a hydrogen-like model with a calculated band mass of 0.23 free-electron masses binds it by roughly 0.02 eV. No negative state was found to be stable in the gap.", "Counting from the valence-band top, the study from r²SCAN's energies, in HSE06's gap of 3.0 eV, has (+4/+2) at 2.25 eV; (+2/+1) shallow, about 0.08 eV from the conduction-band bottom by a hydrogen-like model; (+1/0) shallow, about 0.02 eV from the conduction-band bottom by a hydrogen-like model. That puts (+4/+2) 0.72 eV below HSE06's conduction-band bottom.", "At a charge of +2, it has 4 O at 1.81 to 1.96 Å, and one Sn atom has moved 1.3 Å away from it. At a charge of +4, it has 6 O at 1.79 to 1.96 Å.", "In DD-RSH-CAM some of the charge is in a band at a charge of +1, so that state is left out.", "At a charge of +4, DD-RSH-CAM leaves a force of 0.9 eV/Å, net of any in the perfect cell, on an atom, so that state might gain up to some tenths of an eV by relaxing.", "No run was made at a negative charge, since the search stops where PBEsol shows no level of the defect's own for more electrons, so such a state isn't ruled out.", "These further numbers aren't settled. A state at a charge of +1 isn't counted, since some of the charge is in a band. If it is counted, then by DD-RSH-CAM's own states, at +4, +3, +2, +1 and 0, (+2/+1) lies 0.42 eV inside the conduction band. The energy of so spread an electron depends on the cell. At its one k-point, the perfect crystal's lowest empty level lies 1.21 eV above the conduction-band bottom, and the electron gains up to 0.46 eV by exchange with itself.", "A shallow level's depth isn't the hybrid's own, since the model takes its mass and permittivity from the study in r²SCAN. In our tests on nine oxides of Zn, Cd or main-group metals, DD-RSH-CAM's gap was always wider than the measured one, by 0.7 eV on average. So this gap may be too wide, and levels may lie nearer one edge or both than is given."]}, "run_times": {"this_property": ["Our DFT code, r²SCAN DFPT permittivity and Born charges with their ground state (6 atoms, 216 k-points, further k-points of its own for the field's response): 43 s on 4 vCPUs (Intel Xeon 6975P-C).", "Our DFT code, RPA@r²SCAN dielectric matrix at one q-point with its ground state (6 atoms, 8 k-points, 575 empty bands, 150 eV screening cutoff): 9 s on 4 vCPUs (Intel Xeon).", "Our DFT code, DD-RSH-CAM single point (6 atoms, 128 k-points): 10 s on 16 vCPUs (AMD EPYC).", "Our DFT code, r²SCAN single point (6 atoms, 128 k-points): 4 s on 4 vCPUs (Intel Xeon 6975P-C).", "Our DFT code, HSE06 single point (6 atoms, 128 k-points): 8 s on 16 vCPUs (Intel Xeon).", "Our DFT code, r²SCAN single point with band energies (6 atoms, 432 k-points, bands at 4 k-points): 6 s on 4 vCPUs (Intel Xeon 6975P-C).", "Our DFT code, r²SCAN DFPT Γ-point phonons, permittivity and Born charges with their ground state (6 atoms, 216 k-points, further k-points of its own for the field's response): 48 s on 4 vCPUs (Intel Xeon 6975P-C).", "pydefect, finite-size charge corrections, 23 runs: 2 to 3 s each on 4 vCPUs, summing to 55 s.", "Its runs, timed or not, include those on the perfect crystal, and the semilocal search for the defect's structures."]}}